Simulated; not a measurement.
{"formula": "Sc5Ag", "space_group": "P4/mmm", "property": "Bader charges", "method": {"name": "r²SCAN, with Bader's analysis of the density", "program": "our DFT code", "known_error": "In our tests on over 100 crystals, our DFT code's and VASP's mean charges of an element differed by 0.01 e in the median, and by about 0.3 e at most, in perchlorates, where our DFT code's match a calculation with all the electrons."}, "notes": ["A Bader charge is not an oxidation state: in a salt it's usually smaller, and in an alloy it also counts how the atoms share the space.", "Our own script averages the atoms' charges, and gives any maximum of the density on a bond between two like atoms of a non-metal or metalloid to those atoms.", "Electrons between the atoms, as in an electride, count as an atom's unless the density has a maximum there.", "The remaining notes are on the crystal's structure and ground state.", "r²SCAN can give a metal moments that are too large, or that the real one lacks, and can choose the wrong order."], "caution": "Some of these results are doubtful; see the notes after them.", "structure": {"cell": {"a": 3.427, "c": 11.932}, "sites": [["Sc", "1a", 0, 0, 0], ["Sc", "2g", 0, 0, 0.3566], ["Sc", "2h", 0.5, 0.5, 0.1807], ["Ag", "1d", 0.5, 0.5, 0.5]], "relaxed_in": "r²SCAN", "starting_structure": "a calculated one from the Alexandria database"}, "values": {"mean_charges_e": {"Sc": null, "Ag": -1.8}, "mean_basin_volumes_Å3": {"Sc": 20.9, "Ag": 30.6}, "electrons_outside_the_atoms_per_formula_unit": null}, "ground_state": {"method": "r²SCAN", "program": "our DFT code", "energy_above_hull_meV_per_atom": 50, "magnetic_order": "ferrimagnetic", "kind_of_order_is_decided_in_this_method": false}, "notes_on_the_results": {"notes": ["The density has maxima away from the nuclei, whose 0.59 electrons per formula unit belong to no atom.", "Some are so faint that a small change of the density could remove them. Sc has +0.48 e with them and about +0.36 without, so its charge is not settled.", "The basins leave out 3% of the cell, where the density is under 0.001 electrons per bohr³ or belongs to no atom.", "The remaining notes are on the crystal's structure and ground state.", "The magnetic order is undecided, since the lowest states are too close to rank with confidence."]}, "run_times": {"this_property": ["Our DFT code, r²SCAN single point with Bader charges (6 atoms, 676 k-points, spin-polarised): 78 s on 4 vCPUs (AMD EPYC)."]}}